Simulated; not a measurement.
{"formula": "Sr2ScSnO6", "space_group": "Fm-3m", "property": "optical response and colour of a metal", "method": {"name": "r²SCAN", "program": "dft", "known_error": "In our tests on 21 metals, its reflectance near 633 nm missed the measured one by 4 percentage points in the median, but by 19 to 28 in copper, TiN and AuAl₂, and in an earlier test by 38 in VN."}, "notes": ["The spectrum is that of independent particles, without local fields or spin–orbit coupling. The free electrons' damping isn't calculated, but taken as 0.1 eV. The transitions between bands are smeared by 0.1 eV, and their lifetimes, which would smooth peaks and dips, are left out.", "A reflectance is a flat surface's at normal incidence, and the colour is that of its mirror reflection in daylight. They and ε are means over polarisations. The film is free-standing and has that mean ε, and the sunlight is AM1.5G. The sphere is far smaller than the wavelength, and a value for a range is a mean over photon energy. The dip is the lowest clear local minimum from 390 to 750 nm, and its place is only rough.", "These are the figures of the magnetic order that is given, and can change much with that order. The plasma energy and colour can be far off if the moments are false.", "The lowest plasmon is taken as the first energy at which ε₁ rises through zero with an ε₂ under 2, or under 5 if that zero is sharp. The strongest peak of energy loss can lie far higher.", "The remaining notes are on the crystal's structure and ground state.", "r²SCAN can give a metal moments that are too large, or that the real one lacks, and can choose the wrong order."], "caution": "The crystal's structure or ground state is in some doubt; see the notes after the results.", "structure": {"cell": {"a": 8.17}, "sites": [["Sr", "8c", 0.25, 0.25, 0.25], ["Sc", "4a", 0, 0, 0], ["Sn", "4b", 0.5, 0.5, 0.5], ["O", "24e", 0.2518, 0, 0]], "relaxed_in": "r²SCAN", "starting_structure": "a calculated one from the Alexandria database"}, "values": {"unscreened_plasma_energy_of_free_electrons_eV": 1.87, "lowest_plasmon_eV": 1.25, "interband_onset_eV": null, "width_of_clear_window_above_plasmon_eV": 4.87, "reflectance_percent": {"450 nm": 7, "550 nm": 5, "633 nm": 3, "650 nm": 2}, "permittivity_at_633_nm": {"ε1": 2.0, "ε2": 0.11}, "dip_in_reflectance": {"wavelength_nm": 730, "reflectance_percent": 1}, "interband_ε2": {"0.5 eV": 7.4, "0.75 eV": 1.3, "1 eV": 0.47, "1.25 eV": 0.5, "1.5 eV": 0.54, "2 eV": 0.06, "3 eV": 0.01, "5 eV": 0.0}, "colour_CIELAB": {"L*": 26, "a*": -3, "b*": -10, "C*": 11}, "sunlight_absorbed_by_an_opaque_piece_percent": 79, "daylight_through_a_10_nm_film_percent": 98, "absorption_of_a_small_sphere_in_water_um2_per_um3": {"400 to 700 nm": 0.53, "700 to 1350 nm": 15}, "mean_interband_ε2_from_800_to_2500_nm": 1.3}, "ground_state": {"method": "r²SCAN", "program": "dft", "energy_above_hull_meV_per_atom": 78, "magnetic_order": "ferromagnetic"}, "notes_on_the_results": {"notes": ["With the transitions between bands, the lowest plasmon lies at 1.25 eV, where the mean ε₁ rises through zero and ε₂, with the free electrons' part, is 0.68.", "Up to 8 eV, the mean ε₂ of the transitions between bands has local peaks of 0.27 at 3.6 eV and 5.9 at 6.8 eV. It is already over 1 at 0.3 eV, the lowest energy that is looked at, so no onset is given. But it falls under 1 higher up. Counting only energies below 5 eV, it stays there longest from 0.80 eV, and that stretch ends at 6.13 eV. It stays under 1 from the plasmon up to 6.13 eV, which is a clear window of 4.87 eV.", "Between 0.5 and 5 eV, a small sphere of it in water absorbs with its most prominent peak at 0.93 eV, where its cross-section for each volume is 102 μm² per μm³ and ε is −3.4 + 0.96i. The sphere's plasmon needs ε₁ near −3.5 and a small ε₂.", "The remaining notes are on the crystal's structure and ground state.", "The crystal's carriers and moments are those of holes in its anions' p bands. A functional without exact exchange spreads such holes too far, and so can a hybrid on the same symmetric structure. A real crystal would probably trap them, on single anions or in bonds between two, and not be a magnetic metal."]}, "run_times": {"this_property": ["r²SCAN single point with independent-particle optics (10 atoms, 9×9×9 k-mesh, 99 bands, k·p interpolation between the k-points, spin-polarised): 31 s on 4 vCPUs (AMD EPYC)."]}}